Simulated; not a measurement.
{"formula": "BaCuAs", "space_group": "P-6m2", "property": "band gap", "method": {"name": "HSE06, without phonons or spin–orbit coupling, but for the values that name the coupling", "program": "dft", "known_error": "In our tests on 80 compounds of Cu or Ag, HSE06 missed the measured gap by 0.35 eV on average, and was usually too narrow."}, "values": {"band_gap_eV": 0.61, "gap_type": "indirect", "valence_top_at": "A", "conduction_bottom_at": "M", "least_direct_gap_eV": 1.3, "least_direct_gap_at": "Γ", "band_gap_with_spin_orbit_eV": 0.57}, "structure": {"cell": {"a": 4.292, "c": 4.626}, "sites": [["Ba", "1a", 0, 0, 0], ["Cu", "1d", "1/3", "2/3", 0.5], ["As", "1f", "2/3", "1/3", 0.5]], "relaxed_in": "r²SCAN+rVV10", "starting_structure": "a calculated one from the Alexandria database"}, "ground_state": {"method": "r²SCAN+rVV10", "program": "dft", "energy_above_hull_meV_per_atom": 0, "band_gap_eV": 0.18, "magnetic_order": "none"}, "notes_on_the_results": {"notes": ["The gap with spin–orbit coupling is HSE06's, less the 0.04 eV that the coupling takes from the gap in r²SCAN on this structure."]}, "run_times": {"this_property": ["HSE06 single point with band energies (3 atoms, 294 k-points, bands at 6 k-points): 22 s on 16 vCPUs (AMD EPYC).", "r²SCAN single point, 2 runs (3 atoms): 8 s (648 k-points) and 9 s (135 k-points) on 4 vCPUs (AMD EPYC).", "r²SCAN single point with band energies, 3 runs (3 atoms, 7×7×7 k-mesh): from 6 s (bands at 12 k-points) to 13 s (bands at 153 k-points) on 4 vCPUs (AMD EPYC), summing to 28 s.", "r²SCAN+SOC single point with band energies (3 atoms, 294 k-points, with a search for the band edges over many further k-points): 34 s on 4 vCPUs (AMD EPYC).", "Together these used 11 vCPU-minutes.", "Of these, the runs added for a study of the band edges with spin–orbit coupling (methods run: r²SCAN, r²SCAN+SOC) used 5.3 vCPU-minutes.", "A calculation may also rest on runs that weren't added for it."]}}